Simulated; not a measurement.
{"fragment": "TiI3", "formula": "TiI3", "face": "C49-TiSi₂(021)", "about": "Part of a network of reactions for the thermal atomic layer deposition of TiSi2 on itself. The slab was cut from the crystal at rev-vdW-DF2's lattice (a = 3.537, b = 13.585, c = 3.572 Å), and is 8.6 Å thick, with its lowest 56% of atoms held and Si outermost. In rev-vdW-DF2 it had the lowest surface energy, by only 0.1%, of 34 endings of 9 low-index faces that aren't polar, each in its smallest cell, at chemical potentials midway between those of the film's equilibria with its two neighbouring solids. In rev-vdW-DF2's tests of this slab with Cl, CO and an adatom, a finer k-mesh than the energies' moved an energy of adsorption by up to 0.010 eV (0.7%), a wider cell (where the site was the same) by 0.01 eV (0.8%), and more held layers by 0.04 eV (3.3%), where the percentages are of those energies' mean size. By rev-vdW-DF2's static energies this ending would take up more Si even at the film's Si-poor limit, so a lone fragment here binds to a face that would probably be partly covered. The solid TiSi2 of a cycle's reactions is the usual form, against which this one's static energy is -0.015 eV an atom in rev-vdW-DF2. The film is taken to be this form of the crystal, though it may grow in another, or be amorphous.", "method": "Plane-wave PAW DFT. rev-vdW-DF2 made the structures and vibrations, from starts that learned potentials proposed, and r²SCAN+rVV10, optB88-vdW and RPBE are single points on those structures. optB88-vdW is close kin to rev-vdW-DF2, so their agreement shows little, and RPBE has no dispersion, so it binds large fragments too weakly. A star marks what is adsorbed. Each fragment is alone in its cell on a clean face, where a film that grows is crowded and rough. Energies are electronic, with no zero-point energy unless they say so. The slab is Ti30Si60, with its lowest 50 atoms held, in a cell of 1.36 nm² by 25 Å, with a dipole correction. Its k-mesh is 2×2 shifted for structures and 3×3 for energies, which are extrapolated from a Gaussian smearing of 0.2 eV. Each energy had a search for lower electronic states. rev-vdW-DF2's also tested for a magnet, and the other methods have spin only where it found one. Free molecules and solids were relaxed in rev-vdW-DF2 too, in cells and meshes of their own, and each method has one cutoff for them and the slab. Atoms count as bonded within 1.22 times the sum of their covalent radii plus 0.1 Å, and hollows of different stacking aren't told apart. Wavenumbers are with the slab held still, so by the reduced mass the stretch of a bond to one of its atoms is too low, by up to about half where that atom is much the lighter.", "search": "The learned potential PET-MAD relaxed 112 starts, which were made by docking it at random sites. It then tried 64 changes to the lowest. Another learned potential relaxed 144 more starts. DFT relaxed 5 of the proposed structures.", "known_errors": ["Against 9 binding energies of H, O and small molecules on Ru, Rh and Ir, derived from measurements, the mean absolute error was 0.33 eV (29% of the mean size) in rev-vdW-DF2, 0.49 (43%) in r²SCAN+rVV10, 0.33 (29%) in optB88-vdW and 0.29 (25%) in RPBE. In rev-vdW-DF2, all of them were too strong. RPBE's error is mostly that of NH₃ and two alkanes, which it binds too weakly or not at all. In rev-vdW-DF2, 7 differences between them of over 0.2 eV (0.61 on average) were 25% off, and 100% had the right sign. So rev-vdW-DF2 missed our pass mark (0.2 eV and 25%, with differences under 50% off and 85% right in sign). Trends between faces are barely tested. No measured case had a halogen, a precursor or a large ligand, or was on Mo or a compound.", "In all 26 whole reactions that were checked against tabulated enthalpies (of metal halides, carbonyls and RuO₄), all four methods put the way from the gaseous precursor to the film too far uphill, by a mean 1.6 to 1.9 eV a molecule (47% to 57% of the mean size). Their spread doesn't show this error, and how it's shared among the steps is unknown.", "A random 75 early fragments were searched again, about three times as hard and from another seed. In rev-vdW-DF2 that found a state over 0.1 eV lower (3% of a mean formation energy) in 6 of them, by at most 0.8 eV. The larger ones among them had had about 50 to 65 starts on PET-MAD, where later ones have 112."], "first_starts_that_became_something_else_on_PET-MAD": {"TiI2* + I*": 29}, "adsorption_energy_eV": {"reaction": "TiI3(g) → TiI3*", "unpaired_electrons_in_the_gas": 1, "rev-vdW-DF2": -3.08, "r²SCAN+rVV10": -2.84, "optB88-vdW": -2.88, "RPBE": -1.33, "range": "1.75 eV, 69% of their mean size (0.24 eV without RPBE)", "signs": "agree"}, "formation_energy_eV": {"reaction": "Ti(solid) + 3 HI(g) → TiI3* + 1.5 H2(g)", "rev-vdW-DF2": -5.47, "r²SCAN+rVV10": -5.67, "optB88-vdW": -5.51, "RPBE": -3.93, "range": "1.74 eV, 34% of their mean size (0.20 eV without RPBE)", "signs": "agree"}, "desorption": {"about": "Whole, by detailed balance with an ideal gas, assuming that every collision sticks with no barrier, on 15 sites a nm². It may react sooner. The adsorbate's atoms vibrate harmonically on a rigid slab, with imaginary modes and those under 50 cm⁻¹ raised to that, which understates the entropy of what is loosely bound.", "°C": [200, 300, 400], "rev-vdW-DF2_zero_point_change_on_adsorbing_eV": 0.02, "free_energy_of_adsorption_at_10_Pa_eV": {"rev-vdW-DF2": [-1.62, -1.33, -1.04], "r²SCAN+rVV10": [-1.38, -1.09, -0.81], "optB88-vdW": [-1.42, -1.13, -0.84], "RPBE": [0.13, 0.41, 0.7]}, "log10_rate_constant_per_s": {"rev-vdW-DF2": [-13.6, -8.1, -4.3], "r²SCAN+rVV10": [-11.2, -6.1, -2.5], "optB88-vdW": [-11.5, -6.4, -2.8], "RPBE": [4.9, 7.2, 8.8], "range": [18.5, 15.3, 13.1], "range_without_RPBE": [2.4, 2.0, 1.8]}}, "in_rev-vdW-DF2": {"bonded": "Ti to 3 Si and 3 Ti; I to 1 Ti (×3)", "bonds_to_the_slab_Å": {"Ti1–Si(s)": [2.46, 2.46, 2.63], "Ti1–Ti(s)": [3.06, 3.06, 3.31], "I2–Ti(s)": [3.07], "I3–Ti(s)": [3.07], "I4–Ti(s)": [3.21]}, "own_bonds_Å": {"Ti1–I2": 2.78, "Ti1–I3": 2.78, "Ti1–I4": 2.73}, "bader_charge_e": -0.08, "bader_charges_e": {"Ti1": 1.25, "I2": -0.47, "I3": -0.48, "I4": -0.39}, "work_function_eV": {"clean": 4.95, "with_it": 5.0}, "d_band_centre_of_the_bonded_atoms_when_clean_eV": 1.01, "largest_move_of_a_slab_atom_Å": 0.29, "wavenumbers_cm-1": "24 50 52 60 61 71 73 92 98 197 244 256", "poses_and_their_eV_above_it_on_the_structures_mesh": [["Ti to 3 Si and 3 Ti; I to 1 Ti (×3)", 0.0], ["Ti to 2 Si; I to 1 Si and 1 Ti", 0.24], ["Ti to 2 Si and 2 Ti; I to 1 Si and 1 Ti; I to 2 Si and 1 Ti", 0.37], ["Ti to 2 Si; I to 2 Ti", 0.4], ["Ti to 4 Si and 2 Ti; I to 1 Si (×3)", 0.59]], "structure_Å": "Ti1 0.00 0.00 0.79; I2 2.43 -0.17 2.13; I3 -0.51 2.38 2.13; I4 -1.60 -1.84 2.02; Si(s) 0.00 0.00 -1.84; Ti(s) -1.74 -2.01 -1.19; Ti(s) -0.17 2.53 -0.92; Ti(s) 2.53 0.18 -0.92; Si(s) -2.11 0.57 -0.35; Si(s) 0.86 -2.01 -0.35"}, "run_times": ["a search for a fragment's poses with the learned potential PET-MAD (94 atoms): 789 s on 16 vCPUs (Intel Xeon).", "relaxations with a learned potential, and not DFT (94 atoms): 18 s on one shared H100.", "rev-vdW-DF2 relaxation of a slab, 6 runs (90 to 94 atoms): 52 to 631 s each on 16 vCPUs (AMD EPYC, Intel Xeon).", "rev-vdW-DF2 single point on a slab, with a search for lower electronic states, 3 runs (90 to 94 atoms): 31 to 283 s each on 16 vCPUs (AMD EPYC, Intel Xeon).", "r²SCAN+rVV10 single point on a slab, with a search for lower electronic states, 2 runs (90 to 94 atoms): 119 to 529 s each on 16 vCPUs (AMD EPYC, Intel Xeon).", "optB88-vdW single point on a slab, with a search for lower electronic states, 2 runs (90 to 94 atoms): 33 to 47 s each on 16 vCPUs (AMD EPYC).", "RPBE single point on a slab, with a search for lower electronic states, 2 runs (90 to 94 atoms): 44 to 79 s each on 16 vCPUs (AMD EPYC, Intel Xeon).", "rev-vdW-DF2 force constants of an adsorbate by finite differences in the DFT code (94 atoms): 977 s on 16 vCPUs (Intel Xeon)."]}